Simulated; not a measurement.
{"formula": "CsYCd2Br8", "space_group": "C2/m", "property": "effective masses", "method": {"name": "r²SCAN+rVV10 without spin–orbit coupling or phonons, as the bare bands' conductivity masses, averaged over each edge's carriers at 300 K", "program": "The DFT code and BoltzTraP2 26.3.1", "known_error": "In our tests against HSE06 with spin–orbit coupling, r²SCAN's mean masses were 8% off for the electrons of 12 semiconductors and 13% off for the holes of nine, which were mostly too light."}, "notes": ["A carrier's mass is the harmonic mean over directions.", "The distance to the next band is the least at one k-point, among the states within 0.1 eV of the edge.", "The remaining notes are on the crystal's structure and ground state.", "The gap of a halide in r²SCAN+rVV10 is typically 25 to 35% too narrow, by our tests."], "structure": {"cell": {"a": 11.168, "b": 7.731, "c": 10.072, "beta": 101.6}, "sites": [["Cs", "2a", 0, 0, 0], ["Y", "2c", 0, 0, 0.5], ["Cd", "4i", 0.3871, 0, 0.7199], ["Br", "4i", 0.2445, 0, 0.479], ["Br", "4i", 0.3223, 0, 0.9449], ["Br", "8j", 0.0485, 0.247, 0.7066]], "relaxed_in": "r²SCAN+rVV10", "starting_structure": "a calculated one from the Alexandria database"}, "values": {"electron_mass_mₑ": 0.6, "electron_masses_by_direction_mₑ": {"along b": 0.44, "at 10° from a": 0.68, "at 10° from the normal to the ab plane": 0.8}, "electron_density_of_states_mass_mₑ": 0.61, "effective_density_of_conduction_states_at_300_K_per_cm3": 1.2e+19, "conduction_bottom_at": "Γ", "distance_to_the_next_conduction_band_eV": 0.68, "hole_mass_mₑ": 2.7, "hole_masses_by_direction_mₑ": {"at 15° from the normal to the bc plane": 1.2, "at 15° from c": 5.4, "along b": 11}, "hole_density_of_states_mass_mₑ": 3.3, "effective_density_of_valence_states_at_300_K_per_cm3": 1.5e+20, "valence_top_at": "Γ", "distance_to_the_next_valence_band_eV": 0.19}, "ground_state": {"method": "r²SCAN+rVV10", "program": "dft", "energy_above_hull_meV_per_atom": 84, "magnetic_order": "none"}, "notes_on_the_results": {"notes": ["The remaining notes are on the crystal's structure and ground state.", "The crystal's relaxation began in space group P-1 with 12 atoms in the primitive cell, and ended within 0.03 Å of the higher symmetry of space group C2/m."]}, "run_times": {"this_property": ["r²SCAN+rVV10 single point with band energies, 5 runs (12 atoms, 24 k-points): from 13 s (bands at 71 k-points) to 28 s (bands at 297 k-points) on 16 vCPUs (Intel Xeon), summing to 1.9 min.", "BoltzTraP2, band interpolation and Boltzmann transport (12 atoms, 5 bands, 597 irreducible k-points): 8 s on 4 vCPUs (AMD EPYC).", "Together these used 31 vCPU-minutes."]}}